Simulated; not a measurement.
{"formula": "LaTiB4", "space_group": "P6/mmm", "property": "optical response and colour of a metal", "method": {"name": "r²SCAN", "program": "dft", "known_error": "In our tests on 21 metals, its reflectance near 633 nm missed the measured one by 4 percentage points in the median, but by 19 to 28 in copper, TiN and AuAl₂, and in an earlier test by 38 in VN."}, "notes": ["The spectrum is that of independent particles, without local fields or spin–orbit coupling. The free electrons' damping isn't calculated, but taken as 0.1 eV. The transitions between bands are smeared by 0.1 eV, and their lifetimes, which would smooth peaks and dips, are left out.", "A reflectance is a flat surface's at normal incidence, and the colour is that of its mirror reflection in daylight. They and ε are means over polarisations. The film is free-standing and has that mean ε, and the sunlight is AM1.5G. The sphere is far smaller than the wavelength, and a value for a range is a mean over photon energy. The dip is the lowest clear local minimum from 390 to 750 nm, and its place is only rough.", "r²SCAN misplaces the f levels of La, so the transitions from or to them are unreliable.", "The lowest plasmon is taken as the first energy at which ε₁ rises through zero with an ε₂ under 2, or under 5 if that zero is sharp. The strongest peak of energy loss can lie far higher. Over 8 eV ε₁ often grazes zero, so the plasmon can be many eV wide, and another zero could have counted. Its energy hasn't been tested against measurement."], "structure": {"cell": {"a": 3.121, "c": 7.751}, "sites": [["La", "1a", 0, 0, 0], ["Ti", "1b", 0, 0, 0.5], ["B", "4h", "1/3", "2/3", 0.2982]], "relaxed_in": "r²SCAN", "starting_structure": "a calculated one from the Open Quantum Materials Database"}, "values": {"unscreened_plasma_energy_of_free_electrons_eV": 5.06, "least_unscreened_plasma_energy_over_polarisations_eV": 3.43, "polarisation_of_plasmon_and_onset": "across c", "lowest_plasmon_eV": 21.88, "interband_onset_eV": null, "reflectance_percent": {"450 nm": 51, "550 nm": 53, "633 nm": 52, "650 nm": 53}, "permittivity_at_633_nm": {"ε1": 2.3, "ε2": 19}, "dip_in_reflectance": {"wavelength_nm": 610, "reflectance_percent": 51}, "interband_ε2": {"0.5 eV": 22, "0.75 eV": 21, "1 eV": 26, "1.25 eV": 25, "1.5 eV": 22, "2 eV": 19, "3 eV": 13, "5 eV": 9.3}, "colour_CIELAB": {"L*": 78, "a*": -3, "b*": 1, "C*": 3}, "sunlight_absorbed_by_an_opaque_piece_percent": 44, "daylight_through_a_10_nm_film_percent": 23, "width_of_hyperbolic_range_eV": 0.0, "absorption_of_a_small_sphere_in_water_um2_per_um3": {"400 to 700 nm": 14, "700 to 1350 nm": 5.0}, "mean_interband_ε2_from_800_to_2500_nm": 24}, "ground_state": {"method": "r²SCAN", "program": "dft", "energy_above_hull_meV_per_atom": 128, "magnetic_order": "none"}, "notes_on_the_results": {"notes": ["The free electrons' plasma energy is 5.06 eV (5.7 across c and 3.4 along c). The plasmon is given for light polarised across c, where the crystal conducts best. That polarisation's ε₁ first rises through zero at 3.60 eV, but with an ε₂ of 11 that is too damped to count as a plasmon. The lowest zero that is sharp, or has little loss, is the plasmon at 21.88 eV.", "Up to 8 eV, the mean ε₂ of the transitions between bands has local peaks of 28 at 1.1 eV and 12 at 6.2 eV. For light polarised across c, the ε₂ of the transitions between bands is already over 1 at 0.3 eV, the lowest energy that is looked at, so no onset is given. A clear window, in which it stays under 1 just above the plasmon, is looked for only where the plasmon lies under 5 eV.", "At 633 nm, by axis, ε is −1.4 + 21i across c and 9.7 + 15i along c. Depending on the polarisation, it reflects 56% across c and 43% along c, a contrast of 12 points by the unrounded values.", "The absorption of a small sphere of it in water has no strong, clear peak between 0.5 and 5 eV, but rises to 49 μm² per μm³ by 5 eV. The sphere's plasmon needs ε₁ near −3.5 and a small ε₂.", "From 0.69 eV to 3.59 eV, ε₁ is negative for one polarisation and positive for another, and that is the widest of several such stretches. But to count as hyperbolic it has to be larger in size than ε₂ in both, and no such range is 0.05 eV wide. Within that stretch it comes nearest at 0.82 eV, where ε is −18 + 33i across c and 7.6 + 14i along c."]}, "run_times": {"this_property": ["r²SCAN single point with independent-particle optics (6 atoms, 1,176 k-points, 58 bands, k·p interpolation between the k-points): 46 s on 4 vCPUs (Intel Xeon)."]}}